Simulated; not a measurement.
{"fragment": "CH3CHI", "formula": "C2H4I", "covered_by": "Cl*, 8 in the cell, or 7.8 a nm²", "face": "Ir(111)", "about": "Part of a network of reactions for the thermal atomic layer deposition of Ir on itself. The slab was cut from the crystal at rev-vdW-DF2's lattice (a = 3.859 Å), and is 11.1 Å thick, with its lowest 67% of atoms held. In rev-vdW-DF2's tests of this slab with Cl, CO and an adatom, a finer k-mesh than the energies' moved an energy of adsorption by up to 0.02 eV (1.0%), a wider cell (where the site was the same) by 0.05 eV (2.3%), and more held layers by 0.06 eV (2.9%), where the percentages are of those energies' mean size.", "method": "Plane-wave PAW DFT in our DFT code. rev-vdW-DF2 made the structures and vibrations, from starts that learned potentials proposed, and r²SCAN+rVV10, optB88-vdW and RPBE are single points on those structures. optB88-vdW is close kin to rev-vdW-DF2, so their agreement shows little. RPBE has no dispersion, so it binds large fragments too weakly, to the slab and to each other. A star marks what is adsorbed. Energies are electronic, with no zero-point energy unless they say so. PET-MAD ran with D3 dispersion. The slab is Ir96, with its lowest 64 atoms held, in a cell of 1.03 nm² by 27.5 Å, with a dipole correction. Its k-mesh is 2×2 shifted for structures and 3×3 shifted for energies, which are extrapolated from a Gaussian smearing of 0.2 eV. Each energy had a search for lower electronic states. rev-vdW-DF2's also tested for a magnet, and the other methods have spin only where it found one. In a bond or a structure the slab's atoms are marked (s) and the layer's (l), and z is from the slab's highest atom under the layer alone. Atoms count as bonded within 1.22 times the sum of their covalent radii plus 0.1 Å, and hollows of different stacking aren't told apart. Wavenumbers are with the slab held still, so by the reduced mass the stretch of a bond to one of its atoms is too low, by up to about half where that atom is much the lighter. The layer is held still too, so the stretch of a heavy atom's bond to one of its light atoms can be several times too low. The layer's copies are spectators, and whatever the equation names is added to them. Every structure has that same count, which stay whole on the slab but are arranged anew, and its energy is taken against the layer alone, as its own search arranged it, which needn't be the lowest way. What is added can squeeze the spectators into the rest of a small cell, which can cost more than on a wide face at this coverage. Only a metal atom that is added, bare or in a complex, may bond to spectators, and not if one of its ligands is their like. Any other bond to one counts as another species, and so as another step. Whether such a layer would form, or last at a process's temperature, isn't tested here.", "the_layer_alone_in_rev-vdW-DF2": {"copies_by_their_bonds": {"Cl to 1 Ir": 4, "Cl to 3 Ir": 4}}, "known_errors": ["Against 9 binding energies of H, O and small molecules on Ru, Rh and Ir, derived from measurements, the mean absolute error was 0.33 eV (29% of the mean size) in rev-vdW-DF2, 0.49 (43%) in r²SCAN+rVV10, 0.33 (29%) in optB88-vdW and 0.29 (25%) in RPBE. In rev-vdW-DF2, all of them were too strong. RPBE's error is mostly that of NH₃ and two alkanes, which it binds too weakly or not at all. In rev-vdW-DF2, 7 differences between them of over 0.2 eV (0.61 on average) were 25% off, and 100% had the right sign. So rev-vdW-DF2 missed our pass mark (0.2 eV and 25%, with differences under 50% off and 85% right in sign). Trends between faces are barely tested. No measured case had a halogen, a precursor or a large ligand, or was on Mo or a compound.", "That check is of clean faces. Among spectators only two values were checked, water's binding among O on Ru and CO's barrier to burning among O on Rh (with 0.44 of a layer, against the measured 0.5), and the mean absolute error was 0.18 eV (20% of the mean size) in rev-vdW-DF2, 0.33 (37%) in r²SCAN+rVV10, 0.18 (21%) in optB88-vdW and 0.27 (30%) in RPBE. These are too few for a pass.", "A lower arrangement may exist. A fragment that is no step's reactant has seldom had such a start.", "Of 161 random states and tops on covered faces, a search twice as long from another seed found one lower by over 0.1 eV for 29 (18%), by 1.12 eV at most, and only a higher one for 25. It found one for 1 of the 2 that had none.", "In 14 random cases with no spin in the narrower cells, VASP's r²SCAN+rVV10 gave the saddles' heights over their two ends within 0.008 eV of this program's on average (1.0% of their mean size), and 0.04 eV at worst."], "search": "The learned potential PET-MAD relaxed 56 starts, and then 32 changes to the lowest. Some were set aside, as it bonded to a spectator (8 starts); a spectator rose out of contact with the slab (5 starts); it broke up (4 starts). Another learned potential relaxed the lowest again. DFT relaxed 4 of the proposed structures.", "reaction": "2 CH4(g) + HI(g) → CH3CHI* + 2.5 H2(g)", "its_energy_eV": {"covered": {"rev-vdW-DF2": 1.64, "r²SCAN+rVV10": 1.74, "optB88-vdW": 1.6, "RPBE": 3.66, "range": "2.06 eV, 95% of their mean size (0.14 eV without RPBE)", "signs": "agree"}}, "in_rev-vdW-DF2": {"bonded": "C to 1 Ir; I to 1 Ir", "bonds_to_the_slab_Å": {"C5–Ir(s)": [2.1], "I7–Ir(s)": [2.65]}, "own_bonds_Å": {"C1–H2": 1.09, "C1–H3": 1.1, "C1–H4": 1.1, "C1–C5": 1.52, "C5–H6": 1.09, "C5–I7": 2.22}, "bader_charge_e": 0.2, "bader_charges_e": {"C1": 0.02, "H2": 0.02, "H3": 0.01, "H4": 0.05, "C5": -0.27, "H6": 0.06, "I7": 0.31}, "work_function_eV": {"the_layer_alone": 6.01, "with_it": 5.4}, "wavenumbers_cm-1": "59 97 129 181 197 270 304 441 447 944 977 1029 1031 1234 1354 1416 1435 2931 2990 3012 3041", "to_the_nearest_spectators_Å": ["H6–Cl(l) 2.41", "H2–Cl(l) 2.45", "H4–Cl(l) 2.64"], "structure_Å": "C1 0.00 0.00 3.25; H2 1.06 0.05 3.53; H3 -0.57 -0.24 4.16; H4 -0.30 1.01 2.92; C5 -0.31 -1.03 2.18; H6 -1.32 -1.42 2.33; I7 0.85 -2.88 2.61; Ir(s) -0.11 -0.84 0.09; Ir(s) 1.23 -3.20 0.00; Cl(l) -3.04 -3.08 2.03; Cl(l) 2.66 0.71 1.79; Cl(l) 0.29 3.50 2.26"}, "notes": ["On the clean face it relaxed to CH3CH* + I*."], "run_times": ["a search for a fragment's layers with the learned potential PET-MAD (112 atoms): 2,053 s on 16 vCPUs (AMD EPYC).", "anneals by molecular dynamics, and relaxations with a learned potential, and not DFT (104 atoms): 101 s on one shared H100.", "relaxations with a learned potential, and not DFT, 2 runs (104 to 111 atoms): 1 to 2 s each on one shared H100.", "rev-vdW-DF2 relaxation of a slab in our DFT code, 9 runs (104 to 111 atoms): 65 to 257 s each on 16 vCPUs (AMD EPYC, Intel Xeon).", "rev-vdW-DF2 single point on a slab in our DFT code, with a search for lower electronic states, 3 runs (104 to 111 atoms): 75 to 661 s each on 16 vCPUs (AMD EPYC).", "a search for a fragment's poses with the learned potential PET-MAD (103 atoms): 550 s on 16 vCPUs (AMD EPYC).", "a search for a fragment's poses among spectators with the learned potential PET-MAD (111 atoms): 534 s on 16 vCPUs (AMD EPYC).", "r²SCAN+rVV10 single point on a slab in our DFT code, with a search for lower electronic states, 2 runs (104 to 111 atoms): 242 to 268 s each on 16 vCPUs (AMD EPYC).", "optB88-vdW single point on a slab in our DFT code, with a search for lower electronic states, 2 runs (104 to 111 atoms): 56 to 134 s each on 16 vCPUs (AMD EPYC, Intel Xeon).", "RPBE single point on a slab in our DFT code, with a search for lower electronic states, 2 runs (104 to 111 atoms): 60 to 82 s each on 16 vCPUs (AMD EPYC, Intel Xeon).", "rev-vdW-DF2 force constants of an adsorbate by finite differences in our DFT code, 2 runs (111 atoms): 611 to 904 s each on 16 vCPUs (Intel Xeon)."]}